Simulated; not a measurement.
{"formula": "SrCa4O5", "space_group": "C2/m", "property": "point defect", "of": {"defect": "Mn on Ca's site", "site": ["Ca", "4i", 0.399, 0, 0.5952]}, "method": {"name": "r²SCAN supercell at one k-point, searched from several starting structures in PBEsol, corrected for its size, and set against HSE06's band edges", "program": "VASP 6.6.1, with our DFT code for the band edges and the permittivity, and pydefect 0.10.1 for the correction", "known_error": "Twenty-nine levels of Ti to Cu, nearly all in tetrahedral semiconductors, were 0.2 eV from measured ones on average, but both in gaps of over 3.5 eV were 0.8 too high; formation energies were 0.5 eV off for Schottky and Frenkel pairs, nearly all in halides, and a like calculation of neutral oxygen vacancies was 0.8 eV off."}, "notes": ["Where Mn has a partly filled d or f shell, its levels are less sure, since r²SCAN misplaces such a shell.", "The remaining notes are on the crystal's structure and ground state.", "The gap in r²SCAN is typically 20 to 30% too narrow, by our tests."], "caution": "Some of these results are doubtful; see the notes after them.", "structure": {"cell": {"a": 11.429, "b": 3.44, "c": 8.452, "beta": 119.49}, "sites": [["Sr", "2a", 0, 0, 0], ["Ca", "4i", 0.1979, 0, 0.7962], ["Ca", "4i", 0.399, 0, 0.5952], ["O", "2c", 0, 0, 0.5], ["O", "4i", 0.2039, 0, 0.3082], ["O", "4i", 0.3951, 0, 0.1074]], "relaxed_in": "r²SCAN", "starting_structure": "a calculated one from the Alexandria database"}, "values": {"host_band_gap_eV": 5.16, "stable_charges": [2, 1, 0], "transition_levels": [{"charges": "+2/+1", "above_valence_band_eV": 1.67, "below_conduction_band_eV": 3.49}, {"charges": "+1/0", "above_valence_band_eV": 2.33, "below_conduction_band_eV": 2.83}], "formation_energy_with_fermi_level_at_valence_band_top_eV": {"+2": -3.34, "+1": -1.67, "0": 0.66, "-1": 6.18}, "formation_energy_with_fermi_level_in_mid_gap_eV": 0.66, "growth_for_these_energies": {"favours_the_defect": "most", "chemical_potentials_from_elements_at_0_K_eV": {"Mn": 0.0, "Ca": -2.36}, "in_equilibrium_with": ["the phases into which the crystal would decompose, in its place", "solid CaO from the Materials Project", "solid SrO from the Materials Project", "solid Sr₂MnO₃ (structure by analogy)"]}, "unpaired_electrons": {"+2": 3, "+1": 4, "0": 5}, "capture_of_a_carrier": {"charge_before": 1, "captures": "electron", "zero_phonon_line_eV": 2.83, "relaxation_energy_eV": null, "mean_phonon_energy_meV": null, "huang_rhys_factor": null, "classical_barrier_to_nonradiative_capture_eV": null, "emission_peak_if_radiative_eV": null, "emission_width_at_300_K_eV": null}}, "ground_state": {"method": "r²SCAN", "program": "our DFT code", "energy_above_hull_meV_per_atom": 20, "magnetic_order": "none"}, "notes_on_the_results": {"notes": ["Charges from +3 to −1 were calculated, in a supercell of 80 atoms whose images lie 10.9 Å apart. There, at one mean-value k-point, away from Γ, VASP relaxed 30 defect structures with PBEsol, and then, with r²SCAN, the best at each charge that the defect held. A relaxation stops, often at its first step in the second functional, once it is predicted to gain under 4 meV more in the first or 8 meV in the second, and that gain is counted. One that runs out of steps may have up to 50 meV left. The size correction (after Kumagai and Oba) uses a static permittivity of 15.0 to 16.1 by axis. Of two sites it is on the one that is lowest at a charge of +3, by 0.04 eV in PBEsol. Its other charges were started only there, and on another site its levels may differ.", "Aligned by the mean electrostatic potential, HSE06's valence-band top lies 0.73 eV below r²SCAN's, and its conduction-band bottom 0.37 eV above r²SCAN's, whose gap is 4.06 eV with the supercell's settings. Unless it is said below, a deep level stays put while those edges move, so its depth changes by that edge's shift.", "No negative state was found to be stable in the gap (though the crossing (0/−1) lies only 0.35 eV inside the conduction band).", "At a charge of +2, with three unpaired electrons and 98% of the atoms' spin on one Mn, it has 6 O at 1.97 to 2.05 Å, where Ca had 6 O at 2.35 to 2.46 Å. At a charge of +1, with four unpaired electrons and 96% of the atoms' spin on one Mn, it has 6 O at 1.99 to 2.56 Å, where Ca had 6 O at 2.35 to 2.46 Å. At a charge of 0, with five unpaired electrons and 95% of the atoms' spin on one Mn, it has 6 O at 2.25 to 2.48 Å, where Ca had 6 O at 2.35 to 2.46 Å.", "These energies put the crystal 20 meV per atom above its competing phases of other formulas, which is within the functional's error, so it is taken as level with them, which narrows the chemical potentials' range or fixes them.", "At a charge of +1 the defect can capture an electron from the conduction-band bottom, which frees 2.83 eV. The energy that the atoms then give to phonons is too sensitive to the small forces that were left on the initial structure, so it isn't given, and nor is what follows from it. Any error in HSE06's gap passes into these energies. Transitions within Mn's own d or f shells weren't calculated.", "O₂ is taken as no richer than at 1000 K and 1 bar, and all else is at 0 K. Elemental Mn is taken as antiferromagnetic, body-centred cubic δ-Mn. That came out below α-Mn, the real form at room temperature, in the collinear magnetic orders that we calculated. With the Fermi level less than 1.67 eV above the valence-band top its energy is below zero, so it would form until it had pushed the Fermi level back.", "At a charge of −1, where it isn't stable, the last carriers may be the band's own, which only so small a cell holds near the defect. Only the nearest neighbours are listed, so longer bonds may be left out. HSE06 often makes so wide a gap too narrow, by a few tenths of an eV or, in the widest, by over 2 eV, so levels may lie further from one edge or both than is given, and one just inside the true gap may be missed. The edges' error also passes into the formation energies of charged states, and of those with a shallow or localised carrier."]}, "run_times": {"this_property": ["Our DFT code, r²SCAN single point (10 atoms, 81 k-points): 8 s on 4 vCPUs (AMD EPYC).", "Our DFT code, HSE06 single point (10 atoms, 36 k-points): 27 s on 16 vCPUs (AMD EPYC).", "Our DFT code, r²SCAN single point with band energies (10 atoms, 144 k-points, bands at 4 k-points): 10 s on 4 vCPUs (AMD EPYC).", "Our DFT code, r²SCAN DFPT Γ-point phonons, permittivity and Born charges with their ground state (10 atoms, 81 k-points, further k-points of its own for the field's response): 19 s on 16 vCPUs (AMD EPYC).", "pydefect, finite-size charge corrections, 30 runs: 2 to 4 s each on 4 vCPUs, summing to 72 s.", "Its runs, timed or not, include those on the perfect crystal, and any on an element, but not those behind its hull of competing phases."]}}